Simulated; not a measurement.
{"material": "amorphous Ti₀.₆Sc₀.₄O₁.₈ on monolayer WS₂", "family": "amorphous insulators on monolayer channels", "design": {"channel": "WS2", "host": "Ti", "guest": "Sc", "share": 0.4, "nitrogen": 0}, "what": "one cell of amorphous Ti₀.₆Sc₀.₄O₁.₈", "formula": "Sc16Ti24O72", "method": "Quenched from the melt with the learned potential PET-MAD, which also gave the vibrations, and relaxed with its cell in r²SCAN (our DFT code). The gap with vibrations is from one snapshot, so its difference from the gap at rest is noisy. A gap is at Γ. It passes over one filled level for every 20 anions, and up to as many empty ones that are spread over fewer than ten atoms. The optical permittivity is from r²SCAN in VASP.", "check_against_measurements": {"summary": "This method failed its check, against 20 barriers for holes by photoemission on MoS₂ and WS₂ of one or more layers. A change of insulator was 1.31 eV off (root mean square), where 0.5 was allowed and predicting no change gives 1.28. The values were 1.0 eV off, and the worst, one each of TiO₂ and ZnO, 2.5 eV. Three changes of channel on silica were 0.95 eV off, against 0.57. Six conduction edges by internal photoemission were from 0.4 eV too low to 1.4 eV too high. These figures are from before hydrogen was tethered to the anions in the melt. The channel's gap, which the barrier for electrons subtracts, is unchecked, as are the density, the permittivity and the bonds.", "properties": {}}, "caveats": ["By our own rule, a cell is partly crystallised if its cations' strongest Bragg peak is over half a perfect crystal's. Glassy ones have 0.15 to 0.4 of it, and some lie between.", "The hybrid's gaps of these glasses can miss those of real films by about 2 eV either way. Silica's is 9.9 eV against a measured 8.9 (Afanas'ev and Stesmans, 2000)."], "quench_ps": 13.8, "partly_crystallised": false, "density_g_cm3": 3.369, "optical_permittivity_zz": 4.427, "gap_ev": {"r2scan": 3.46, "hse06": 4.631, "dielectric_dependent_pbe0": 5.167, "dielectric_dependent_pbe0_with_vibrations": 4.874}, "cations": {"Sc": {"anions_around": 6.25, "median_bond_angstrom": 2.133}, "Ti": {"anions_around": 5.125, "median_bond_angstrom": 1.9}}, "largest_force_left_ev_angstrom": 0.046, "structure_from_learned_potential": {"lattice_angstrom": [[11.434, 0.0, 0.0], [0.0, 11.434, 0.0], [0.0, 0.0, 11.434]], "sites_fractional": [["O", 0.652, 0.1222, 0.525], ["O", 0.0121, 0.2828, 0.5297], ["O", 0.2647, 0.9546, 0.6177], ["Ti", 0.3802, 0.4378, 0.8959], ["O", 0.2515, 0.3694, 0.5472], ["Ti", 0.0427, 0.1161, 0.5509], ["Ti", 0.0352, 0.6596, 0.0387], ["O", 0.4545, 0.2084, 0.7327], ["Ti", 0.826, 0.6837, 0.8256], ["O", 0.8617, 0.5788, 0.7098], ["O", 0.924, 0.227, 0.9897], ["O", 0.2984, 0.281, 0.9166], ["O", 0.0766, 0.5009, 0.6675], ["O", 0.0003, 0.5927, 0.1823], ["O", 0.6099, 0.9784, 0.7508], ["Ti", 0.9147, 0.9103, 0.7419], ["Sc", 0.5223, 0.6659, 0.9236], ["Ti", 0.6498, 0.4265, 0.9597], ["O", 0.5987, 0.849, 0.545], ["Ti", 0.4139, 0.3371, 0.6163], ["O", 0.4125, 0.8085, 0.9055], ["Sc", 0.2081, 0.0348, 0.7726], ["Sc", 0.3126, 0.0758, 0.4866], ["Ti", 0.5955, 0.5035, 0.441], ["O", 0.4686, 0.6706, 0.1047], ["O", 0.084, 0.4049, 0.972], ["O", 0.144, 0.0975, 0.4336], ["O", 0.664, 0.3516, 0.4127], ["Sc", 0.899, 0.1434, 0.1468], ["O", 0.7153, 0.3334, 0.0795], ["O", 0.4514, 0.4559, 0.4932], ["O", 0.3232, 0.111, 0.2981], ["Sc", 0.681, 0.9182, 0.1926], ["O", 0.1963, 0.6936, 0.0698], ["O", 0.4053, 0.9451, 0.4145], ["O", 0.9521, 0.5849, 0.4616], ["Ti", 0.9972, 0.6269, 0.6053], ["O", 0.584, 0.9315, 0.0143], ["Sc", 0.1652, 0.2328, 0.299], ["O", 0.3256, 0.4471, 0.0736], ["O", 0.1108, 0.4257, 0.3449], ["Sc", 0.5661, 0.2016, 0.388], ["O", 0.537, 0.5035, 0.8308], ["O", 0.757, 0.2049, 0.2697], ["O", 0.5649, 0.0614, 0.2538], ["Ti", 0.9837, 0.5126, 0.3169], ["Ti", 0.4907, 0.7997, 0.4344], ["Sc", 0.614, 0.1691, 0.1047], ["Sc", 0.2391, 0.7306, 0.8856], ["O", 0.0273, 0.0098, 0.6805], ["O", 0.3103, 0.592, 0.2745], ["O", 0.8052, 0.8912, 0.6227], ["Ti", 0.9401, 0.1767, 0.8455], ["O", 0.6456, 0.5669, 0.0165], ["Ti", 0.4161, 0.9919, 0.2544], ["Ti", 0.1192, 0.3373, 0.6334], ["O", 0.8885, 0.6026, 0.943], ["O", 0.1741, 0.1812, 0.6555], ["O", 0.9622, 0.7624, 0.7468], ["O", 0.9867, 0.8082, 0.0293], ["O", 0.7789, 0.937, 0.3254], ["O", 0.195, 0.2336, 0.1265], ["O", 0.7489, 0.4215, 0.8299], ["O", 0.7968, 0.1369, 0.7731], ["Ti", 0.4276, 0.9412, 0.9884], ["Sc", 0.9945, 0.4807, 0.8403], ["O", 0.3606, 0.732, 0.4931], ["O", 0.654, 0.6877, 0.7754], ["O", 0.7778, 0.8493, 0.8362], ["O", 0.2781, 0.7211, 0.7196], ["O", 0.3158, 0.3347, 0.3007], ["Ti", 0.32, 0.6013, 0.1219], ["O", 0.7557, 0.0536, 0.0821], ["Sc", 0.3749, 0.292, 0.1427], ["O", 0.7096, 0.7464, 0.1649], ["Ti", 0.7015, 0.3713, 0.2398], ["O", 0.5272, 0.8343, 0.2707], ["O", 0.4416, 0.1352, 0.0633], ["Ti", 0.4438, 0.1835, 0.8944], ["O", 0.3571, 0.5943, 0.9209], ["O", 0.3628, 0.0437, 0.8701], ["O", 0.6064, 0.1551, 0.905], ["O", 0.545, 0.2901, 0.2236], ["Ti", 0.2483, 0.7919, 0.5914], ["O", 0.8566, 0.415, 0.2996], ["O", 0.101, 0.7382, 0.5562], ["Sc", 0.6318, 0.1672, 0.6982], ["O", 0.9906, 0.215, 0.2792], ["Ti", 0.1473, 0.2656, 0.9804], ["O", 0.0975, 0.6191, 0.888], ["O", 0.4999, 0.3438, 0.972], ["O", 0.3508, 0.9211, 0.1256], ["O", 0.6339, 0.5147, 0.262], ["O", 0.5605, 0.6591, 0.3881], ["Ti", 0.0447, 0.9519, 0.9877], ["Sc", 0.755, 0.9868, 0.4786], ["Ti", 0.5883, 0.6744, 0.216], ["Sc", 0.7177, 0.0105, 0.9097], ["O", 0.6738, 0.5527, 0.5658], ["Sc", 0.8728, 0.2539, 0.3935], ["O", 0.3447, 0.4136, 0.7411], ["O", 0.0079, 0.3067, 0.7705], ["O", 0.4268, 0.2098, 0.5052], ["O", 0.1043, 0.1262, 0.8928], ["O", 0.8974, 0.0958, 0.4883], ["Ti", 0.656, 0.4877, 0.7143], ["Sc", 0.2855, 0.468, 0.3943], ["O", 0.9195, 0.9996, 0.8909], ["O", 0.1664, 0.8998, 0.8866], ["Ti", 0.6608, 0.8443, 0.6957], ["O", 0.0297, 0.0321, 0.1165], ["O", 0.5927, 0.3532, 0.6559]]}, "structure_after_r2scan": {"lattice_angstrom": [[11.113, 0.134, -0.087], [0.134, 11.798, 0.223], [-0.087, 0.223, 11.36]], "sites_fractional": [["O", 0.6603, 0.1217, 0.5136], ["O", 0.9964, 0.2774, 0.5402], ["O", 0.2616, 0.9537, 0.6164], ["Ti", 0.3624, 0.4294, 0.9039], ["O", 0.2486, 0.3644, 0.5531], ["Ti", 0.0418, 0.1177, 0.5534], ["Ti", 0.0319, 0.6582, 0.0339], ["O", 0.4498, 0.2116, 0.7366], ["Ti", 0.8269, 0.7054, 0.8206], ["O", 0.8632, 0.6051, 0.7031], ["O", 0.9377, 0.2206, 0.9901], ["O", 0.287, 0.2818, 0.9294], ["O", 0.0664, 0.4914, 0.6641], ["O", 0.9939, 0.589, 0.1768], ["O", 0.5941, 0.991, 0.7474], ["Ti", 0.9111, 0.9248, 0.7482], ["Sc", 0.5284, 0.6571, 0.9087], ["Ti", 0.6628, 0.4261, 0.9439], ["O", 0.5999, 0.8624, 0.532], ["Ti", 0.41, 0.3344, 0.6206], ["O", 0.4153, 0.799, 0.9051], ["Sc", 0.2114, 0.0322, 0.7766], ["Sc", 0.3191, 0.0741, 0.4884], ["Ti", 0.5941, 0.501, 0.436], ["O", 0.4756, 0.6672, 0.1012], ["O", 0.0703, 0.4111, 0.98], ["O", 0.1483, 0.1068, 0.4365], ["O", 0.6594, 0.3482, 0.4069], ["Sc", 0.8942, 0.0852, 0.2049], ["O", 0.7127, 0.3341, 0.0755], ["O", 0.4517, 0.4528, 0.4973], ["O", 0.3339, 0.127, 0.2956], ["Sc", 0.68, 0.9136, 0.1849], ["O", 0.201, 0.6821, 0.0675], ["O", 0.3982, 0.947, 0.4027], ["O", 0.9456, 0.582, 0.4491], ["Ti", 0.993, 0.6183, 0.5926], ["O", 0.5836, 0.9311, 0.0164], ["Sc", 0.1512, 0.2427, 0.3075], ["O", 0.3278, 0.4444, 0.0794], ["O", 0.1026, 0.4199, 0.3476], ["Sc", 0.5576, 0.2034, 0.3812], ["O", 0.5764, 0.5121, 0.7996], ["O", 0.744, 0.2033, 0.2701], ["O", 0.5709, 0.057, 0.2559], ["Ti", 0.9729, 0.5069, 0.3105], ["Ti", 0.4891, 0.803, 0.4297], ["Sc", 0.6235, 0.1736, 0.1093], ["Sc", 0.2386, 0.7242, 0.8835], ["O", 0.0295, 0.0192, 0.6886], ["O", 0.321, 0.5853, 0.2784], ["O", 0.8027, 0.9043, 0.6211], ["Ti", 0.9459, 0.1679, 0.8509], ["O", 0.6494, 0.556, 0.0059], ["Ti", 0.4138, 0.0044, 0.2458], ["Ti", 0.1124, 0.3287, 0.6415], ["O", 0.8794, 0.6169, 0.94], ["O", 0.1767, 0.1791, 0.6585], ["O", 0.9666, 0.7851, 0.7671], ["O", 0.9945, 0.8067, 0.0293], ["O", 0.8064, 0.9592, 0.3021], ["O", 0.1771, 0.2404, 0.1344], ["O", 0.7888, 0.4167, 0.829], ["O", 0.7965, 0.1303, 0.7725], ["Ti", 0.4236, 0.9284, 0.9815], ["Sc", 0.9829, 0.4814, 0.8389], ["O", 0.3551, 0.7427, 0.4903], ["O", 0.6478, 0.7208, 0.7759], ["O", 0.7721, 0.868, 0.8349], ["O", 0.2802, 0.7252, 0.7164], ["O", 0.3113, 0.3345, 0.3093], ["Ti", 0.3286, 0.5932, 0.1242], ["O", 0.7589, 0.0508, 0.0847], ["Sc", 0.3608, 0.2854, 0.1512], ["O", 0.7149, 0.7451, 0.1713], ["Ti", 0.6907, 0.3747, 0.2321], ["O", 0.5302, 0.835, 0.2674], ["O", 0.4427, 0.1484, 0.0705], ["Ti", 0.4412, 0.1866, 0.9024], ["O", 0.3643, 0.5859, 0.9121], ["O", 0.3702, 0.0462, 0.8741], ["O", 0.6074, 0.1588, 0.9147], ["O", 0.5381, 0.2945, 0.2182], ["Ti", 0.2405, 0.7969, 0.5885], ["O", 0.8494, 0.4091, 0.2954], ["O", 0.0902, 0.7359, 0.5581], ["Sc", 0.628, 0.1614, 0.6875], ["O", 0.9773, 0.2083, 0.2917], ["Ti", 0.1192, 0.2675, 0.9874], ["O", 0.095, 0.6156, 0.8842], ["O", 0.5037, 0.3537, 0.9439], ["O", 0.3459, 0.9317, 0.1208], ["O", 0.6249, 0.5163, 0.2605], ["O", 0.5613, 0.6605, 0.3948], ["Ti", 0.0559, 0.9494, 0.997], ["Sc", 0.7554, 0.9873, 0.4653], ["Ti", 0.5873, 0.6789, 0.2223], ["Sc", 0.717, 0.0172, 0.9131], ["O", 0.6949, 0.533, 0.5518], ["Sc", 0.852, 0.2548, 0.4018], ["O", 0.35, 0.4136, 0.744], ["O", 0.0248, 0.3041, 0.786], ["O", 0.4308, 0.2056, 0.5123], ["O", 0.1115, 0.1165, 0.8997], ["O", 0.898, 0.0904, 0.4833], ["Ti", 0.6855, 0.4628, 0.6998], ["Sc", 0.2814, 0.463, 0.3972], ["O", 0.9229, 0.0005, 0.9016], ["O", 0.1808, 0.8974, 0.8949], ["Ti", 0.653, 0.8633, 0.6936], ["O", 0.0401, 0.0146, 0.1318], ["O", 0.6139, 0.3349, 0.6556]]}, "run_times": ["r²SCAN and HSE06 on the channel in our DFT code, 2 runs (3 to 12 atoms): 22 to 28 s each on 16 vCPUs (AMD EPYC, Intel Xeon).", "melt, quench and vibrations of the glass with PET-MAD, 6 runs (112 atoms): 1,436 to 2,249 s each on 4 vCPUs (AMD EPYC, Intel Xeon).", "r²SCAN relaxation of the glass in our DFT code, 6 runs (112 atoms): 162 to 376 s each on 16 vCPUs (AMD EPYC, Intel Xeon).", "levels of the glass in our DFT code, once with HSE06 and twice with dielectric-dependent PBE0, 6 runs (112 atoms): 349 to 673 s each on 16 vCPUs (AMD EPYC, Intel Xeon).", "melt and quench of the film with PET-MAD, 16 runs (124 atoms): 1,989 to 2,573 s each on 4 vCPUs (AMD EPYC).", "relaxation of the sheet on the film with PET-MAD and D3, 16 runs (160 atoms): 402 to 742 s each on 4 vCPUs (AMD EPYC).", "r²SCAN+rVV10 relaxation of the stack in our DFT code, 16 runs (160 atoms): 51 to 169 s each on 16 vCPUs (AMD EPYC, Intel Xeon)."]}